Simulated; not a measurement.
{"formula": "La3Si2O8Cl", "space_group": "C2/c", "property": "barrier to an ion's migration", "of": {"ion": "Cl", "charge": -1, "mechanism": "vacancy", "path": "the easiest"}, "method": {"name": "r²SCAN in a supercell, on paths from nudged elastic bands in the learned potential PET-MAD", "program": "The DFT code, with UPET 0.3.1 and ASE 3.30 for the paths", "known_error": "For halide vacancies in seven simple salts in our tests, plain r²SCAN missed measured barriers by about 0.15 eV on average, and made the fluorides' too low."}, "notes": ["The barrier is the least energy, above the lowest form of one isolated vacancy, at which the hops that were found join into an endless path. The energy to make the vacancy, its binding to other defects, and zero-point motion are left out.", "The supercell has 84 atoms and repeats every 8.9 Å, with the crystal's lattice held. The vacancy is made by removing Cl⁻, against a uniform background charge, so no polaron goes with it.", "The potential's own figures and the size corrections come from structures that the learned potential PET-MAD relaxed and DFT didn't. The potential was trained on r²SCAN, and has no notion of charge.", "Each energy has its own size correction, for the strain between the defect and its periodic copies, which the potential finds in a cell of 252 atoms. By a sum over point charges, the charge's interaction with its copies makes the barrier too high by about 0.7 eV divided by the static permittivity, which wasn't calculated.", "The search follows a limited number of forms and hops, and can miss a lower path.", "Fixed settings of the search for hops, unless a run says otherwise: BFGS relaxes the defect's forms to 0.015 eV/Å or for 150 steps, whichever comes first. Each hop is first relaxed halfway along, in up to 5 of the roomiest ways past the atoms in between. Only hops that may bear on a barrier, and a few more, get a band, by one of those ways. Another way gets one only if its middle lies below that band's top, so a lower way can be missed. A band starts with 5 to 9 images between its ends, and has springs of 1 eV/Å² and the improved tangent. FIRE moves it to 0.3 eV/Å or for 25 steps, and then, with its top image climbing and looser limits for the others, to 0.04 eV/Å or for 80 steps. A band that passes a resting place is split there. A top image that hasn't settled is then moved on its own, by BFGS. A hop is given up if its ends relax to other places, if over 0.12 eV/Å is left on its top image, or if an atom jumps over 2.2 Å between images. In a larger cell BFGS relaxes each form and saddle to 0.01 eV/Å or for 110 steps, with a saddle kept from moving along its unstable mode, or along its band if none is found. It counts as lost there if its fastest atom's distance to one of its 4 nearest neighbours changes by over 0.3 Å. Any band still running 120 minutes into the search is stopped, and so is any relaxation at 180 minutes.", "Fixed settings of the denser bands in PET-MAD: up to 12 hops that still have no saddle, and may decide the easiest path or the barrier that was asked for, get such bands from two starts, and keep the lower. Those have 7 to 35 images between their ends, whatever number the run has set, and springs of 5 eV/Å². FIRE moves them whole for up to 250 steps, and only then do their top images climb, by BFGS. They are given up 220 minutes into the search, and in this potential the search's other two limits on time are 180 minutes longer than usual.", "Fixed settings of DFT's correction of a hop: it takes up to 10 quasi-Newton steps, which start from the potential's force constants and move no atom over 0.2 Å. They end once the next is predicted to change the energy by under 0.02 eV, or 0.06 after the last that is allowed, and that change is added. A saddle whose first forces reach 0.15 eV/Å (rms) is also tested by a step off it, if any step is left.", "The remaining notes are on the crystal's structure and ground state.", "The gap in r²SCAN is typically 20 to 30% too narrow, by our tests."], "structure": {"cell": {"a": 14.547, "b": 6.53, "c": 8.855, "beta": 98.39}, "sites": [["La", "4e", 0, 0.0676, 0.25], ["La", "8f", 0.1849, 0.3963, 0.67], ["Si", "8f", 0.1583, 0.0557, 0.0265], ["O", "8f", 0.0789, 0.1209, 0.5323], ["O", "8f", 0.145, 0.2354, 0.1467], ["O", "8f", 0.1545, 0.1175, 0.8486], ["O", "8f", 0.2412, 0.4435, 0.4187], ["Cl", "4e", 0, 0.5257, 0.25]], "relaxed_in": "r²SCAN", "starting_structure": "a measured one from the Crystallography Open Database"}, "values": {"barrier_eV": 0.89, "path_crosses_the_crystal": "along c", "hops_calculated_in_DFT": [{"between": "two Cl sites", "length_Å": 4.44, "direction": "in the bc plane", "saddle_above_the_lowest_form_eV": 0.89}], "neighbours_of_the_moving_ion": {"at_the_limiting_saddle": "4 O at 2.86 to 3.02 Å and 2 La at 2.91 Å", "nearest_other_atom_there": "O at 3.60 Å", "nearest_O_there_had_they_not_moved": "2.73 to 2.89 Å", "nearest_O_when_it_is_on_its_lattice_site": "6 at 3.07 to 3.32 Å"}, "size_correction_in_the_barrier_eV": 0.05, "by_the_learned_potential_alone": {"barrier_eV": 0.85, "energies_along_the_limiting_hop_without_size_correction_eV": [0.0, 0.04, 0.15, 0.38, 0.67, 0.8, 0.7, 0.4, 0.14, 0.04, 0.0], "limiting_hop_bows_by_Å": 0.3}}, "ground_state": {"method": "r²SCAN", "program": "dft", "energy_above_hull_meV_per_atom": 0, "magnetic_order": "none"}, "notes_on_the_results": {"notes": ["On the potential's vacancy and saddle, r²SCAN found forces of 0.08 eV/Å (rms). Relaxing them in r²SCAN moved atoms by up to 0.06 Å. That took 1 step for the vacancy and 1 step for the saddle.", "No barrier is given for all three directions, since Cl's sites don't join up in all three directions by hops of up to 6.4 Å, the longest that the search follows in so small a supercell.", "In the supercell the potential has 0.80 eV for the saddle that limits its own easiest path, and on the same structures, with no atom moved, a second potential, PET-OMat, has 0.85 eV."]}, "run_times": {"this_property": ["The learned potential PET-MAD, relaxations and nudged elastic bands for a vacancy's hops, then single points of the smaller cell in PET-OMat (83 atoms, at least 1 path, minima and saddles relaxed again with 251 atoms): 4.0 min on 16 vCPUs (AMD EPYC).", "The learned potential PET-MAD, finite-difference Hessian to precondition DFT's steps, 2 runs (83 atoms): 69 to 73 s each on 4 vCPUs (Intel Xeon).", "r²SCAN single point, 4 runs (83 atoms, 1 k-point, charged cell): 21 to 34 s each on 4 vCPUs (AMD EPYC), summing to 1.8 min.", "Together these used 80 vCPU-minutes."]}}